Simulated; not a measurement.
{"formula": "AlN", "space_group": "F-43m", "property": "the electronic and static permittivities, Born charges and optical vibrations at Γ", "method": {"name": "the dielectric response, starting from the crystal as relaxed in r²SCAN+D4", "program": "our DFT code", "run_in": "r²SCAN+D4", "as_run": ["Our DFT code calculated the response to a field by perturbation theory in r²SCAN, and the vibrations at Γ from displacements in r²SCAN+D4, for the relaxed crystal."], "by_quantity": ["birefringence: r²SCAN, of the electrons alone, at long wavelengths; in size", "electronic permittivity: r²SCAN", "refractive index: r²SCAN, of the electrons alone, at long wavelengths"], "in_general": "Perturbation theory gives the electronic permittivity and, except in most magnets, the Born charges. Where it can't take the ground state's functional, another stands in. Harmonic vibrations give the ions' part. Against measurements, r²SCAN's electronic permittivity was typically 5% off (HSE06's 2%), at worst 31% high or 66% low, and the top frequency 3%. Across 120 crystals, r²SCAN's static permittivity was typically 4% off below 20, and 21% above. Our DFT code gives the electrons' response and force constants. A repeat uses VASP. Our own scripts take slopes where runs give only forces or Berry phases, impose symmetry and sum rules, find the modes, and apply Gonze and Lee's formulas."}, "notes": ["Our DFT code calculated the response to a field by perturbation theory in r²SCAN, and the vibrations at Γ from displacements in r²SCAN+D4, for the relaxed crystal."], "values": {"electronic_permittivity": "4.24 (in r²SCAN)", "static_permittivity": 8.0, "refractive_index": "2.06 (in r²SCAN)", "birefringence": "0 (in r²SCAN)", "lowest_optical_vibration_at_Γ_in_cm⁻¹": 671, "highest_vibration_at_Γ_without_the_longitudinal_shift_in_cm⁻¹": 671, "highest_vibration_at_Γ_with_the_longitudinal_shift_in_cm⁻¹": 918}, "structure": {"cell": {"a": 4.358}, "sites": [["Al", "4a", 0, 0, 0], ["N", "4c", 0.25, 0.25, 0.25]], "relaxed_in": "r²SCAN+D4", "starting_structure": "a calculated one from the Materials Cloud three-dimensional crystals database, as copied in the data set Massive Atomic Diversity"}, "notes_on_the_results": {"notes": ["Electronic permittivity ε∞, with the ions held: 4.24. Well below the gap and above the vibrations, the mean gives a refractive index of 2.060.", "Born charges in e, as means over directions: Al +2.54, N −2.54.", "Static permittivity, with the ions free and the cell held: 7.95. The ions' part comes from the vibration at 671 cm⁻¹, whose kinetic energy is 66% N and 34% Al.", "Optical vibrations at Γ, without the longitudinal shift, in cm⁻¹: 671* (×3). Those marked * are infrared-active. With the field that a long polar wave brings, the highest frequency in any direction is 918 cm⁻¹."]}, "run_times": {"this_calculation": ["Our DFT code, r²SCAN+D4 finite-difference Γ-point phonons with their ground state (2 atoms, 432 k-points): 9 s on 4 vCPUs (Intel Xeon).", "Our DFT code, r²SCAN DFPT permittivity and Born charges with their ground state (2 atoms, 432 k-points, 576-point k-mesh for the field's response in a reduced basis): 7 s on 4 vCPUs (Intel Xeon).", "Together these used 64 vCPU-seconds."]}}